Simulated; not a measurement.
{"formula": "K3InNp2O9", "space_group": "P-3m1", "property": "refractive index and optical absorption", "method": {"name": "r²SCAN by independent particles, moved to HSE06's gap, without excitons, local fields, phonons or spin–orbit coupling", "program": "dft", "known_error": "We have no test on magnets, and in our tests on 54 other crystals with direct gaps over 1.2 eV, it missed the refractive index measured below the gap by 3% on average."}, "notes": ["In a magnet one shift for all transitions is crude, and those within an ion's own shell, which colour many such crystals, are missing. With Np, spin–orbit coupling could lower the edge by anything from almost nothing to about 1.2 eV, and no value from this spectrum is corrected for that. If p, d or f levels of Np form a band edge, spin–orbit coupling mixes them, which can brighten a weak or forbidden transition, though not one that parity forbids, and can shrink the spread between polarisations. r²SCAN misplaces the f levels of Np, so the transitions from or to them are unreliable.", "Spin–orbit coupling, which is left out, splits a partly filled f shell, and may change the gap and this spectrum markedly.", "The onsets share the error of HSE06's gap. We have no test on such magnets, and in our tests on four magnetic dioxides of actinides HSE06 missed the measured gap by 0.3 eV on average.", "The remaining notes are on the crystal's structure and ground state.", "A partly filled 5f shell has several states in r²SCAN, and a calculation can end in one that is up to 0.1 eV per atom above the lowest, with another gap and another ranking of the magnetic orders.", "The ground state's moments on neptunium are the spins alone, without the orbital moments that spin–orbit coupling brings. The real moments on neptunium, and their order, may be quite different, or they may vanish.", "r²SCAN puts the filled 5f levels of neptunium too high and the empty ones too low, so the real gap may be much wider than r²SCAN's, as it was by 1.5 to 2 eV in our tests of three dioxides.", "With spin–orbit coupling a gap in r²SCAN is usually too narrow, so it needn't be nearer the real one than the gap without.", "r²SCAN can choose the wrong magnetic order, or give one to a crystal that really has none."], "structure": {"cell": {"a": 5.934, "c": 7.288}, "sites": [["K", "1a", 0, 0, 0], ["K", "2d", "1/3", "2/3", 0.3402], ["In", "1b", 0, 0, 0.5], ["Np", "2d", "1/3", "2/3", 0.8279], ["O", "3e", 0.5, 0, 0], ["O", "6i", 0.1717, 0.8283, 0.6728]], "relaxed_in": "r²SCAN", "starting_structure": "a calculated one from the Alexandria database"}, "values": {"refractive_index_at_long_wavelengths": 2.1, "electronic_permittivity": 4.4, "refractive_index_at_589_nm": 2.18, "refractive_index_at_589_nm_by_polarisation": {"across c": 2.18, "along c": 2.19}, "birefringence_at_long_wavelengths": 0.01, "birefringence_at_589_nm": 0.013, "abbe_number": 18, "onset_of_direct_absorption_at_1_per_μm_eV": 3.86, "onset_above_band_gap_eV": 0.53, "onset_of_direct_absorption_at_10_per_μm_eV": 4.13, "direct_absorption_at_589_nm_per_μm": 0, "efficiency_of_an_ideal_solar_cell_0.5_μm_thick_by_direct_absorption_percent": 0.2}, "ground_state": {"method": "r²SCAN", "program": "dft", "energy_above_hull_meV_per_atom": 17, "magnetic_order": "antiferromagnetic"}, "notes_on_the_results": {"notes": ["Every transition is moved up by 1.47 eV, which makes the least direct gap 3.51 eV, as in HSE06. The band gap in HSE06 is 3.32 eV, and without phonons nothing is absorbed between the two.", "The transition across r²SCAN's least direct gap, at Γ, is forbidden or nearly so: its Kane energy 2|p|²/m is under 0.01 eV. The first transition at that point whose mean Kane energy is 1 eV or more lies 0.83 eV higher.", "Direct absorption that is under 1 per μm, but can still matter in a thick piece, begins at the least direct gap of 3.51 eV.", "Some polarisation reaches 1 per μm at 3.82 eV, and at 3.96 eV all of them do, a spread of 0.15 eV. By axis, it is first reached at 3.96 eV across c and 3.82 eV along c.", "Up to 11 eV, the mean ε₂, smoothed by 0.1 eV, has peaks of 5.5 at 4.4 eV and 5.3 at 6.4 eV."]}, "run_times": {"this_property": ["HSE06 single point with band energies, 2 runs (15 atoms, 36 k-points, bands at 3 k-points, spin-polarised): 2.0 to 2.5 min each on 16 vCPUs (Intel Xeon).", "PBEsol+U single point, 2 runs (15 atoms, 18 k-points, spin-polarised): 16 s each on 4 vCPUs (Intel Xeon).", "PBEsol+U search for the lowest filling of the orbitals (15 atoms, 18 k-points, spin-polarised, light settings): 12 s on 4 vCPUs (Intel Xeon).", "r²SCAN single point with independent-particle optics, 2 runs (15 atoms, 240 k-points, spin-polarised): 42 s (1 k-point for the optics, 47 empty bands) and 5.9 min (72 empty bands, k·p interpolation between the k-points) on 16 vCPUs (Intel Xeon).", "Together these used 3.0 vCPU-hours."]}}